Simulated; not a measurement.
{"formula": "Sr4AgZn3", "space_group": "Pmm2", "property": "surface energy and work function", "of": {"face": "(0 0 1)", "terminations": ["Sr, with Zn at 1.00 Å and Ag at 2.42 Å beneath it as cut", "Sr, with Zn at 1.04 Å, Zn at 2.33 Å, Sr at 3.37 Å, Sr at 5.91 Å and Ag at 6.90 Å beneath it as cut"]}, "method": {"name": "r²SCAN on a slab", "program": "dft", "known_error": "In our r²SCAN tests, work functions were 0.2 eV too low on average and up to 0.7 (37 faces of 16 crystals), and five elements' mean surface energies within 21% of measurement; compounds' are untested."}, "notes": ["The surface stress is rough: in our test on one face of a metal, it went from 0.8 to 1.9 N/m with the mesh and the thickness.", "The slab's two sides differ, so its energy and stress are their means, and any pair of numbers is in the order of the terminations.", "The slab is bare and stoichiometric. A learned potential (PET-OMat) chose its cut and starting positions, from which r²SCAN relaxed it, with its middle held. A reconstruction may have been missed, and no other thickness was tried."], "caution": "Some of these results are doubtful; see the notes after them.", "values": {"mean_surface_energy_J_per_m2": 0.38, "work_function_eV": [2.48, 2.4], "mean_tensile_surface_stress_averaged_over_directions_N_per_m": 0.5, "outer_atoms_move_out_from_slab_middle_A": [{"Sr": -0.02}, {"Sr": -0.01}]}, "structure": {"cell": {"a": 4.643, "b": 4.581, "c": 11.859}, "sites": [["Sr", "1a", 0, 0, 0], ["Sr", "1b", 0, 0.5, 0.2838], ["Sr", "1c", 0.5, 0, 0.4982], ["Sr", "1d", 0.5, 0.5, 0.7858], ["Ag", "1a", 0, 0, 0.7018], ["Zn", "1b", 0, 0.5, 0.5823], ["Zn", "1c", 0.5, 0, 0.1959], ["Zn", "1d", 0.5, 0.5, 0.0873]], "relaxed_in": "r²SCAN", "starting_structure": "a calculated one from the Alexandria database", "slab": {"atoms": 8, "thickness_A": 11.9, "surface_cell": {"a": 4.58, "b": 4.64, "gamma": 90.0}}}, "ground_state": {"method": "r²SCAN", "program": "dft", "energy_above_hull_meV_per_atom": 5, "magnetic_order": "none"}, "notes_on_the_results": {"notes": ["The atoms of so soft a crystal can stay where the learned potential left them, with forces under the limit, so the outer atoms' moves are unsure.", "The cut breaks 18.8 Sr–Sr (4.13 Å) and 9.4 Sr–Zn (3.54 to 3.58 Å) bonds per nm², for the two new faces together.", "Another cut of this face gives 0.38 J/m², as the mean of its two sides."]}, "run_times": {"this_property": ["The learned potential PET-OMat, first guess at the structure, which DFT may not use (8 atoms): 10 s on 4 vCPUs (AMD EPYC).", "The learned potential PET-OMat, screening and relaxations of candidate slabs, 3 runs (at most 112 atoms): from 25 s (1 face) to 2.7 min (12 faces) on 16 vCPUs (AMD EPYC), summing to 3.6 min.", "r²SCAN relaxation in a fixed cell, 4 runs (cell with vacuum): from 12 s (8 atoms, 64 k-points, 3 steps) to 66 s (24 atoms, 32 k-points, 4 steps) on 16 vCPUs, summing to 2.5 min.", "r²SCAN single point, 2 runs (8 atoms, 144 k-points, cell with vacuum): 57 to 58 s each on 4 vCPUs (Intel Xeon).", "r²SCAN single point, 5 runs: from 11 s (8 atoms, 840 k-points) to 63 s (24 atoms, 60 k-points, cell with vacuum) on 16 vCPUs, summing to 3.1 min.", "Together these used 2.6 vCPU-hours.", "These runs were for 4 cuts of its faces together."]}}